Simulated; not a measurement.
{"formula": "Y2MnB10", "space_group": "Pbam", "property": "electric field gradients and quadrupole couplings", "method": {"name": "r²SCAN", "program": "dft", "known_error": "In our tests on 74 crystals, none a known magnet or with a U, 83 quadrupole couplings lay typically 10% from the measured ones, but small ones can be far off, and in four salts with nearly degenerate d orbitals Fe's Mössbauer splittings were mostly 1.6 to 3 times too large."}, "notes": ["The gradients are for atoms at rest. Vzz is the tensor's principal value of largest size. A coupling is the size of eQVzz/h, for the isotope's tabulated quadrupole moment Q (Stone, IAEA, INDC(NDS)-0833, 2021). A site's number counts its element's sites in the structure's order.", "The remaining notes are on the crystal's structure and ground state.", "r²SCAN can give a metal moments that are too large, or that the real one lacks, and can choose the wrong order."], "caution": "Some of these results are doubtful; see the notes after them.", "values": {"sites": {"Y": {"Vzz_1e21_V_per_m2": 1.95, "asymmetry": 0.64}, "Mn": {"Vzz_1e21_V_per_m2": 4.36, "asymmetry": 0.32, "isotope": "55Mn", "quadrupole_coupling_size_MHz": 34.8, "highest_NQR_line_MHz": 10.2}, "B1": {"Vzz_1e21_V_per_m2": -1.1, "asymmetry": 0.4, "Vzz_axis": "towards a neighbouring B", "isotope": "11B", "quadrupole_coupling_size_MHz": 1.07, "highest_NQR_line_MHz": 0.552}, "B2": {"Vzz_1e21_V_per_m2": -1.1, "asymmetry": 0.05, "Vzz_axis": "towards a neighbouring B", "isotope": "11B", "quadrupole_coupling_size_MHz": 1.08, "highest_NQR_line_MHz": 0.54}, "B3": {"Vzz_1e21_V_per_m2": -0.97, "asymmetry": 0.36, "Vzz_axis": "towards a neighbouring B", "isotope": "11B", "quadrupole_coupling_size_MHz": 0.952, "highest_NQR_line_MHz": 0.486}, "B4": {"Vzz_1e21_V_per_m2": -1.09, "asymmetry": 0.32, "Vzz_axis": "towards a neighbouring B", "isotope": "11B", "quadrupole_coupling_size_MHz": 1.07, "highest_NQR_line_MHz": 0.545}}}, "structure": {"cell": {"a": 5.621, "b": 11.189, "c": 4.132}, "sites": [["Y", "4g", 0.1921, 0.362, 0], ["Mn", "2b", 0, 0, 0.5], ["B", "4h", 0.0356, 0.1881, 0.5], ["B", "4h", 0.1267, 0.5391, 0.5], ["B", "4h", 0.1525, 0.6972, 0.5], ["B", "8i", 0.2065, 0.1144, 0.2008]], "relaxed_in": "r²SCAN", "starting_structure": "a calculated one from the Alexandria database"}, "ground_state": {"method": "r²SCAN", "program": "dft", "energy_above_hull_meV_per_atom": 73, "magnetic_order": "antiferromagnetic"}, "notes_on_the_results": {"notes": ["By Löwdin's projections, B1's p orbital along the axis of Vzz holds 0.94 electrons, and the two across it 0.84 each on average; B2's p orbital along the axis of Vzz holds 0.93 electrons, and the two across it 0.84 each on average; B4's p orbital along the axis of Vzz holds 0.93 electrons, and the two across it 0.84 each on average. These counts move charge from anions to cations, so they compare only between sites with like neighbours, and to about 0.03 electron. In our tests an imbalance of under 0.2 electron followed the gradient poorly.", "At Y and Mn, a coarser mesh of k-points may change the gradient by up to a quarter, or by 0.04 × 10²¹ V/m² where it is small.", "The gradients are those of the magnetic state, whose order, uneven filling of the orbitals or slight distortion can give a site a gradient or an asymmetry that the structure's symmetry forbids. Where it makes a site's atoms differ, the largest is given. Vzz runs from +1.89 to +1.95 at Y. An NQR line leaves out the hyperfine field of that order, which would split it."]}, "run_times": {"this_property": ["r²SCAN single point with electric field gradients, 2 runs (52 atoms, spin-polarised): 46 s (108 k-points) and 90 s (216 k-points) on 16 vCPUs (AMD EPYC).", "r²SCAN single point (52 atoms, 192 k-points, spin-polarised): 1.8 min on 16 vCPUs (AMD EPYC).", "Together these used 65 vCPU-minutes."]}}